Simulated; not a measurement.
{"material": "amorphous Al₀.₈Ti₀.₂O₁.₆ on Si₃Ge", "family": "amorphous insulators on silicon, germanium and other cubic channels", "design": {"channel": "Si3Ge", "host": "Al", "guest": "Ti", "share": 0.2, "nitrogen": 0}, "what": "one cell of amorphous Al₀.₈Ti₀.₂O₁.₆", "formula": "Al36Ti9O72", "method": "Quenched from the melt with the learned potential PET-MAD, which also gave the vibrations, and relaxed with its cell in r²SCAN (our DFT code). The gap with vibrations is from one snapshot, so its difference from the gap at rest is noisy. A gap is at Γ. It passes over one filled level for every 20 anions, and up to as many empty ones that are spread over fewer than ten atoms. Our DFT code is version 0.2.0, and VASP is version 6.6.1, in our patched build r10. PET-MAD gives forces in two ways, as the gradient of its energy and by a quicker direct prediction, which needn't agree with it. This cell was quenched with the gradient, and the glasses in the method's own check against measurements with the direct forces. The optical permittivity is from r²SCAN in VASP.", "check_against_measurements": {"summary": "This method failed its check, against internal photoemission from one group on 12 channels and photoemission from seven groups on silicon. Between channels, a change in the insulator's conduction edge over the channel's valence edge was 0.68 eV off (root mean square), where 0.5 was allowed and predicting no change gives 0.70. A change of insulator was 0.69 eV off for electrons, against 0.64, and 0.87 for holes, against 0.92. Without silica, both were about twice as far off as predicting no change. Against internal photoemission, the conduction edges of insulators other than silica lay 0.5 eV too low on silicon, on average, and 0.5 eV too high on germanium. Barriers for holes were 0.7 eV too high on average, and Al₂O₃'s and HfO₂'s on silicon 0.9 to 2.3 eV too high. Nine of the alloy channels weren't compared, SiGe among them. The channel's gap, which the barrier for electrons subtracts, is unchecked, as are the density, the permittivity and the bonds.", "properties": {}}, "caveats": ["By our own rule, a cell is partly crystallised if its cations' strongest Bragg peak is over half a perfect crystal's. Glassy ones have 0.15 to 0.4 of it, and some lie between.", "The hybrid's gaps of these glasses can miss those of real films by about 2 eV either way. Silica's is 9.9 eV against a measured 8.9 (Afanas'ev and Stesmans, 2000)."], "quench_ps": 14.4, "partly_crystallised": false, "density_g_cm3": 3.213, "optical_permittivity_zz": 3.188, "gap_ev": {"r2scan": 3.736, "hse06": 5.031, "dielectric_dependent_pbe0": 6.479, "dielectric_dependent_pbe0_with_vibrations": 6.565}, "cations": {"Al": {"anions_around": 4.583, "median_bond_angstrom": 1.809}, "Ti": {"anions_around": 5.333, "median_bond_angstrom": 1.937}}, "largest_force_left_ev_angstrom": 0.042, "structure_from_learned_potential": {"lattice_angstrom": [[10.959, 0.0, 0.0], [0.0, 10.959, 0.0], [0.0, 0.0, 10.959]], "sites_fractional": [["O", 0.4067, 0.4579, 0.8768], ["O", 0.524, 0.9194, 0.0136], ["O", 0.6772, 0.8039, 0.393], ["O", 0.1782, 0.0319, 0.3892], ["O", 0.6876, 0.5664, 0.2722], ["O", 0.031, 0.4239, 0.471], ["O", 0.1685, 0.9916, 0.9474], ["Al", 0.1566, 0.4345, 0.5675], ["O", 0.544, 0.3209, 0.5143], ["O", 0.1054, 0.3725, 0.7124], ["O", 0.9463, 0.4253, 0.8909], ["O", 0.5599, 0.4707, 0.7151], ["O", 0.9638, 0.6481, 0.8091], ["O", 0.0366, 0.8006, 0.5293], ["Al", 0.3971, 0.2601, 0.5368], ["O", 0.2715, 0.2799, 0.163], ["Al", 0.3248, 0.6148, 0.9249], ["Al", 0.8782, 0.4659, 0.4529], ["O", 0.9049, 0.4633, 0.2892], ["Ti", 0.6686, 0.3053, 0.068], ["O", 0.8149, 0.1981, 0.2953], ["Al", 0.4361, 0.294, 0.2126], ["Ti", 0.2103, 0.1958, 0.3687], ["Al", 0.4964, 0.871, 0.1968], ["Al", 0.8227, 0.367, 0.8038], ["O", 0.6573, 0.126, 0.0177], ["Al", 0.3136, 0.9127, 0.9823], ["O", 0.8251, 0.3335, 0.0869], ["O", 0.6254, 0.5768, 0.5123], ["Al", 0.2139, 0.1679, 0.044], ["Al", 0.8143, 0.6273, 0.7609], ["Al", 0.4981, 0.0971, 0.991], ["O", 0.8512, 0.7781, 0.2284], ["O", 0.9947, 0.8161, 0.9879], ["Ti", 0.2206, 0.9059, 0.259], ["Ti", 0.5885, 0.5068, 0.8915], ["Al", 0.0528, 0.4071, 0.3032], ["O", 0.8026, 0.4813, 0.6879], ["O", 0.6378, 0.08, 0.4309], ["O", 0.5208, 0.7131, 0.2061], ["Al", 0.116, 0.987, 0.7939], ["O", 0.7842, 0.7445, 0.6549], ["Al", 0.9476, 0.1374, 0.2173], ["O", 0.8392, 0.2291, 0.7333], ["O", 0.06, 0.2427, 0.3063], ["Al", 0.3999, 0.2958, 0.8913], ["O", 0.2185, 0.2662, 0.5185], ["O", 0.5907, 0.4673, 0.0633], ["O", 0.7396, 0.8331, 0.0018], ["Al", 0.1516, 0.7407, 0.6275], ["Al", 0.2317, 0.442, 0.1523], ["Al", 0.8783, 0.7546, 0.525], ["Al", 0.0999, 0.7326, 0.8944], ["O", 0.3691, 0.6428, 0.7529], ["O", 0.7625, 0.3616, 0.4834], ["O", 0.4738, 0.266, 0.0395], ["O", 0.5981, 0.2706, 0.2334], ["Al", 0.3507, 0.5089, 0.386], ["O", 0.2125, 0.776, 0.3546], ["O", 0.1242, 0.5831, 0.6395], ["Al", 0.6639, 0.8546, 0.6733], ["Al", 0.4184, 0.7965, 0.7112], ["O", 0.0611, 0.1385, 0.0928], ["O", 0.4195, 0.0979, 0.5779], ["O", 0.7338, 0.9896, 0.7146], ["O", 0.5692, 0.7958, 0.7868], ["Al", 0.717, 0.9847, 0.0669], ["Al", 0.8694, 0.7564, 0.0632], ["O", 0.3411, 0.873, 0.1466], ["O", 0.8697, 0.6272, 0.4343], ["O", 0.238, 0.2647, 0.9139], ["O", 0.0958, 0.916, 0.1683], ["O", 0.381, 0.2253, 0.3593], ["Ti", 0.6845, 0.2337, 0.3802], ["O", 0.7057, 0.6268, 0.879], ["Al", 0.4813, 0.573, 0.1318], ["O", 0.4373, 0.4555, 0.2584], ["Al", 0.0204, 0.9812, 0.0314], ["O", 0.4939, 0.6542, 0.9746], ["O", 0.9434, 0.0129, 0.3287], ["Ti", 0.0155, 0.9658, 0.471], ["O", 0.4615, 0.1494, 0.8399], ["O", 0.4207, 0.6496, 0.4101], ["O", 0.1182, 0.8297, 0.7584], ["Ti", 0.5999, 0.6564, 0.3733], ["O", 0.4305, 0.9123, 0.3627], ["Al", 0.3767, 0.0649, 0.7316], ["O", 0.8811, 0.5984, 0.0928], ["O", 0.6855, 0.362, 0.8919], ["Al", 0.51, 0.9984, 0.4814], ["O", 0.527, 0.8748, 0.5868], ["Al", 0.646, 0.4341, 0.5794], ["O", 0.9683, 0.0302, 0.8561], ["O", 0.8695, 0.0159, 0.1104], ["O", 0.3475, 0.0718, 0.046], ["O", 0.3543, 0.3128, 0.7081], ["O", 0.3233, 0.5488, 0.0816], ["O", 0.8475, 0.9052, 0.4818], ["Al", 0.5971, 0.7773, 0.9415], ["Al", 0.3491, 0.787, 0.4366], ["Al", 0.3992, 0.4868, 0.703], ["Al", 0.9349, 0.4489, 0.0526], ["O", 0.3656, 0.9229, 0.8039], ["Al", 0.0578, 0.5123, 0.791], ["O", 0.2083, 0.4678, 0.3162], ["O", 0.0007, 0.048, 0.6119], ["Ti", 0.7814, 0.9107, 0.3159], ["O", 0.0739, 0.4302, 0.1319], ["O", 0.2138, 0.1007, 0.728], ["O", 0.3239, 0.4687, 0.5438], ["Ti", 0.8712, 0.0736, 0.7261], ["Al", 0.8397, 0.6092, 0.2589], ["O", 0.2568, 0.7638, 0.9505], ["O", 0.2988, 0.7994, 0.5877], ["Al", 0.2041, 0.2585, 0.7547], ["O", 0.1636, 0.5744, 0.8926], ["O", 0.6458, 0.9498, 0.2112]]}, "structure_after_r2scan": {"lattice_angstrom": [[10.956, -0.195, 0.075], [-0.195, 10.867, -0.21], [0.075, -0.21, 11.096]], "sites_fractional": [["O", 0.4063, 0.4562, 0.8777], ["O", 0.514, 0.9236, 0.987], ["O", 0.6636, 0.8098, 0.391], ["O", 0.1775, 0.03, 0.3806], ["O", 0.6902, 0.565, 0.274], ["O", 0.0298, 0.4267, 0.469], ["O", 0.1685, 0.9914, 0.9584], ["Al", 0.153, 0.4301, 0.5682], ["O", 0.5416, 0.3224, 0.5137], ["O", 0.1079, 0.3684, 0.7128], ["O", 0.9443, 0.4232, 0.8889], ["O", 0.5588, 0.4756, 0.716], ["O", 0.9642, 0.6461, 0.8123], ["O", 0.0401, 0.8126, 0.5418], ["Al", 0.3934, 0.2582, 0.5351], ["O", 0.2723, 0.2771, 0.162], ["Al", 0.3227, 0.6142, 0.928], ["Al", 0.8804, 0.4709, 0.4473], ["O", 0.9085, 0.4668, 0.287], ["Ti", 0.6661, 0.3128, 0.0675], ["O", 0.8122, 0.2039, 0.2902], ["Al", 0.4363, 0.2936, 0.2106], ["Ti", 0.2086, 0.1971, 0.36], ["Al", 0.4981, 0.8673, 0.2244], ["Al", 0.8164, 0.3678, 0.8035], ["O", 0.6591, 0.1281, 0.0194], ["Al", 0.3314, 0.9126, 0.9868], ["O", 0.824, 0.3363, 0.0835], ["O", 0.6287, 0.5801, 0.5147], ["Al", 0.2161, 0.1587, 0.0418], ["Al", 0.8157, 0.6297, 0.7615], ["Al", 0.5028, 0.0974, 0.982], ["O", 0.8411, 0.78, 0.2246], ["O", 0.9892, 0.8158, 0.9893], ["Ti", 0.2241, 0.8955, 0.2635], ["Ti", 0.5881, 0.5101, 0.8919], ["Al", 0.0529, 0.409, 0.3016], ["O", 0.7982, 0.4802, 0.6902], ["O", 0.6427, 0.0801, 0.4296], ["O", 0.518, 0.7098, 0.2138], ["Al", 0.1255, 0.9826, 0.8061], ["O", 0.7886, 0.7437, 0.657], ["Al", 0.9461, 0.1399, 0.2205], ["O", 0.8333, 0.2311, 0.7284], ["O", 0.0578, 0.2452, 0.3073], ["Al", 0.4003, 0.2949, 0.8957], ["O", 0.2154, 0.2627, 0.5115], ["O", 0.5921, 0.4753, 0.0629], ["O", 0.733, 0.8365, 0.0038], ["Al", 0.1478, 0.7405, 0.6325], ["Al", 0.2328, 0.4378, 0.1518], ["Al", 0.8856, 0.7569, 0.5305], ["Al", 0.1009, 0.7309, 0.9003], ["O", 0.3642, 0.6389, 0.7579], ["O", 0.7605, 0.368, 0.4783], ["O", 0.4762, 0.2699, 0.0383], ["O", 0.5975, 0.2742, 0.2316], ["Al", 0.3504, 0.504, 0.3883], ["O", 0.2171, 0.7677, 0.3578], ["O", 0.1189, 0.5808, 0.6421], ["Al", 0.6644, 0.8489, 0.671], ["Al", 0.4163, 0.7924, 0.7125], ["O", 0.0698, 0.128, 0.108], ["O", 0.4199, 0.0979, 0.5769], ["O", 0.7386, 0.9867, 0.7066], ["O", 0.5684, 0.7861, 0.7808], ["Al", 0.7192, 0.991, 0.0695], ["Al", 0.8582, 0.7531, 0.0595], ["O", 0.3538, 0.8839, 0.156], ["O", 0.8728, 0.6329, 0.4316], ["O", 0.2378, 0.2591, 0.9151], ["O", 0.0951, 0.8936, 0.179], ["O", 0.3797, 0.2261, 0.355], ["Ti", 0.6823, 0.2377, 0.3762], ["O", 0.7089, 0.631, 0.8811], ["Al", 0.4786, 0.5738, 0.131], ["O", 0.4361, 0.4573, 0.2562], ["Al", 0.029, 0.969, 0.0547], ["O", 0.4935, 0.6563, 0.9755], ["O", 0.935, 0.0155, 0.325], ["Ti", 0.0142, 0.9722, 0.4614], ["O", 0.4637, 0.1535, 0.8361], ["O", 0.4222, 0.6464, 0.4175], ["O", 0.124, 0.8245, 0.7689], ["Ti", 0.5999, 0.6509, 0.3764], ["O", 0.4317, 0.9096, 0.3754], ["Al", 0.3778, 0.0637, 0.7284], ["O", 0.8842, 0.5978, 0.093], ["O", 0.6796, 0.3635, 0.8918], ["Al", 0.5175, 0.998, 0.4902], ["O", 0.5276, 0.8753, 0.591], ["Al", 0.6467, 0.438, 0.5812], ["O", 0.9781, 0.0377, 0.8249], ["O", 0.8729, 0.0176, 0.1091], ["O", 0.3532, 0.0744, 0.0425], ["O", 0.3505, 0.3113, 0.7037], ["O", 0.322, 0.5474, 0.081], ["O", 0.8494, 0.8975, 0.4747], ["Al", 0.5922, 0.7837, 0.9355], ["Al", 0.3495, 0.7821, 0.4442], ["Al", 0.3975, 0.4836, 0.7047], ["Al", 0.9395, 0.449, 0.0499], ["O", 0.3629, 0.923, 0.8], ["Al", 0.0559, 0.5103, 0.7904], ["O", 0.2094, 0.4667, 0.3144], ["O", 0.991, 0.0806, 0.5766], ["Ti", 0.7759, 0.9121, 0.3174], ["O", 0.0751, 0.4261, 0.1301], ["O", 0.2153, 0.0951, 0.7278], ["O", 0.3213, 0.4669, 0.5443], ["Ti", 0.8763, 0.0791, 0.7083], ["Al", 0.8431, 0.611, 0.2576], ["O", 0.2589, 0.7655, 0.9602], ["O", 0.2981, 0.7923, 0.5926], ["Al", 0.2024, 0.255, 0.7572], ["O", 0.1601, 0.5731, 0.8962], ["O", 0.6419, 0.9523, 0.208]]}, "run_times": ["r²SCAN and HSE06 on the channel's crystal in our DFT code (8 atoms): 120 s on 16 vCPUs (Intel Xeon).", "melt and quench of the insulator on the channel with PET-MAD, 10 runs (234 atoms): 665 to 1,582 s each on 16 vCPUs (AMD EPYC, Intel Xeon).", "r²SCAN relaxation of the stack in our DFT code, 10 runs (234 atoms): 103 to 419 s each on 16 vCPUs (AMD EPYC, Intel Xeon).", "melt, quench and vibrations of the glass with PET-MAD, on its energy's gradient, 6 runs (117 atoms): 2,584 to 2,956 s each on 4 vCPUs (Intel Xeon).", "r²SCAN relaxation of the glass in our DFT code, 6 runs (117 atoms): 108 to 408 s each on 16 vCPUs (AMD EPYC, Intel Xeon).", "levels of the glass in our DFT code, once with HSE06 and twice with dielectric-dependent PBE0, 6 runs (117 atoms): 160 to 321 s each on 16 vCPUs (AMD EPYC, Intel Xeon)."]}